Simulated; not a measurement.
{"formula": "Sr3P4", "space_group": "Fdd2", "property": "surface energy and band edges", "of": {"face": "(1 3 0)", "termination": "P, with 3 P at 1.67 Å beneath it as cut"}, "method": {"name": "r²SCAN+rVV10 on a slab", "program": "dft"}, "notes": ["The cut isn't flat, but goes round some atoms.", "The cut breaks 20.8 Sr–P (3.06 to 3.26 Å) bonds per nm², for the two new faces together.", "The slab is bare and stoichiometric. A learned potential (PET-OMat) chose its cut and starting positions, from which r²SCAN+rVV10 relaxed it."], "caution": "Some of these results are doubtful; see the notes after them.", "structure": {"cell": {"a": 14.26, "b": 17.33, "c": 5.833}, "sites": [["Sr", "8a", 0, 0, 0], ["Sr", "16b", 0.0022, 0.1684, 0.5048], ["P", "16b", 0.0808, 0.4988, 1.002], ["P", "16b", 0.0915, 0.1726, 0.9948]], "relaxed_in": "r²SCAN+rVV10", "starting_structure": "a measured one from the Crystallography Open Database", "slab": {"atoms": 56, "thickness_A": 10.7, "surface_cell": {"a": 5.83, "b": 23.08, "gamma": 90.0}}}, "values": {"surface_energy_J_per_m2": null, "ionisation_energy_eV": null, "electron_affinity_eV": null}, "ground_state": {"method": "r²SCAN+rVV10", "program": "dft", "energy_above_hull_meV_per_atom": 0, "magnetic_order": "none"}, "notes_on_the_results": {"notes": ["More than 3.5 Å below the face, neighbouring atoms move 0.5 Å against each other as the slab relaxes, so it may no longer be a piece of this crystal. So its figures are unreliable, and none is given as a value.", "The remaining notes are on the crystal's structure and ground state.", "At its size, the gap in r²SCAN+rVV10 is typically 20 to 40% too narrow, by our tests, and can be under half the real one."], "on_the_method": {"known_error": "None applies, since it gives no value."}}, "run_times": {"this_property": ["The learned potential PET-OMat, first guess at the structure, which DFT may not use (14 atoms): 16 s on 4 vCPUs (AMD EPYC).", "The learned potential PET-OMat, screening and relaxations of candidate slabs, 4 runs (at most 128 atoms): from 32 s (1 face) to 6.2 min (16 faces) on 16 vCPUs (AMD EPYC), summing to 10 min.", "r²SCAN+rVV10 relaxation in a fixed cell, 8 runs (cell with vacuum): from 19 s (28 atoms, 6 k-points, 6 steps) to 9.2 min (84 atoms, 14 k-points, 12 steps) on 16 vCPUs (AMD EPYC), summing to 18 min.", "r²SCAN+rVV10 single point, 16 runs: from 9 s (14 atoms, 54 k-points) to 5.3 min (84 atoms, 32 k-points, cell with vacuum) on 16 vCPUs (AMD EPYC), summing to 24 min.", "r²SCAN+rVV10 single point, 4 runs: from 21 s (14 atoms, 36 k-points) to 35 s (28 atoms, 6 k-points, cell with vacuum) on 4 vCPUs (AMD EPYC), summing to 1.9 min.", "r²SCAN+rVV10 single point with band energies, 3 runs (cell with vacuum): from 95 s (42 atoms, 12 k-points, bands at 29 k-points) to 5.5 min (84 atoms, 30 k-points, bands at 13 k-points) on 16 vCPUs (AMD EPYC), summing to 9.0 min.", "r²SCAN+rVV10 single point with band energies, 2 runs (14 atoms, bands at 1 k-point): 16 s (24 k-points) and 24 s (75 k-points) on 4 vCPUs (AMD EPYC).", "HSE06 single point with band energies (14 atoms, 75 k-points, bands at 4 k-points): 57 s on 16 vCPUs (AMD EPYC).", "HSE06 single point, 2 runs (28 atoms, 6 k-points, cell with vacuum): 4.2 to 5.9 min each on 16 vCPUs (AMD EPYC).", "HSE06 single point (56 atoms, 4 k-points, cell with vacuum): 30 min on 32 vCPUs (AMD EPYC).", "Together these used 35 vCPU-hours.", "These runs were for 6 cuts of its faces together."]}}